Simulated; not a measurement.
{"material": "amorphous Ge₄₂Sb₂₁Te₃₇", "family": "selector and phase-change alloys", "design": {"base": "Ge", "second": "Te", "second_percent": 37, "third": "Sb", "third_percent": 21, "fourth": null, "fourth_percent": 0}, "nominal_atomic_percent": {"Ge": 42.0, "Sb": 21.0, "Te": 37.0}, "method": "One cell of this glass, which learned potentials quenched from the melt and DFT then relaxed. One cell's values scatter about the glass's. The melts were cooled under a load, which was chosen to bring six trial glasses near their measured densities. So fast a quench leaves more disorder than a real glass has, and the composition may really crystallise or unmix. The cells were relaxed in r²SCAN+rVV10 at one k-point, without spin, first by VASP and then more tightly by our DFT code, which moved this cell's atoms by up to 0.10 Å. The density, the neighbours, the spectrum and HSE06's levels are our DFT code's, of the cells as it left them. The moduli, the formation energy and any dielectric constant are VASP's, of the cells as VASP had left them. A cell counts as relaxed if no force is over 0.15 eV/Å. A learned potential proposes how the ions follow a strain or a field, and directions in which it slides are pinned. That can leave one cell's modulus a fifth too high. The moduli are Voigt's averages, an upper bound. Neighbours are counted within 0.4 Å of the sum of their covalent radii but not across four-membered rings, and their means are over the atoms. The mean bond length averages each kind of bond's median. The formation energy is from the elements' crystals and molecules, whose runs had their own cutoff and k-meshes, with no correction. The electrons' responses are plain r²SCAN's. The spectrum is our DFT code's, of independent electrons on a 2×2×2 mesh, with the empty bands raised by HSE06's shift. Tauc's line is fitted where α is 100,000 to 400,000 per cm. The index is at 1550 nm, from that spectrum alone. The index leaves out the defects' absorption, below the Tauc gap or under 0.25 eV in r²SCAN. A nearly gapless cell's index can be a fifth from the others'. In plain r²SCAN this cell's gap is 0.33 eV at Γ, but 0.04 eV on the spectrum's mesh, so a gap at Γ overstates its band gap.", "check_against_measurements": {"summary": "Against measurements on chalcogenide films and glasses, this method's mean error, and its root-mean-square error in a change, were: density 3% low and 4% (32 cases, and 1 with no value); Young's modulus 14% low and 20% (32 cases); index 7% high and 11% (18 cases); dielectric constant κ 4% high and 24% (8 cases, and 2 with no value); Tauc gap 22% low and 29% (27 cases). Over amorphous materials of all sorts, they were 1% high and 2% for 50 bond lengths, and 1% high and 13% for 53 coordination numbers. Between like materials the Tauc gap did no better than predicting no change. There were too few cases to judge dielectric constant κ. No formation energy or thermal conductivity was compared. The check didn't have our DFT code's relaxation, spectra and levels, so the errors with those are untested.", "properties": {"density": {"bar": "met", "least_change_taken_as_resolved": "10%"}, "Young's modulus": {"bar": "missed, with an error in a change of 20%, against a bar of 13% and 44% for predicting no change", "least_change_taken_as_resolved": "22%"}, "refractive index": {"bar": "missed, with an error in a change of 11%, against a bar of 3.5% and 22% for predicting no change", "least_change_taken_as_resolved": "13%"}, "mean bond length": {"bar": "missed, with an error in a change of 2.7% among films, against a bar of 2% and 22% for predicting no change", "least_change_taken_as_resolved": "4%"}, "mean coordination number": {"bar": "missed, with an error in a change of 13% (15% among films), against a bar of 10% and 69% for predicting no change", "least_change_taken_as_resolved": "17%"}}, "failed": {"Tauc gap, between like materials": "an error in a change of 29%, against a bar of 9% and 24% for predicting no change"}}, "atoms_in_the_cell": {"Ge": 41, "Sb": 20, "Te": 36}, "density_g_per_cm3": 5.669, "youngs_modulus_gpa": null, "mean_coordination": 3.155, "mean_bond_length_angstrom": 2.688, "formation_energy_ev_per_atom": 0.089, "refractive_index": 5.085, "bulk_modulus_gpa": null, "shear_modulus_gpa": null, "hse06_gap_between_levels_at_gamma_ev": 0.484, "failures": ["It gave no response to a field. As VASP had left it, its gap in r²SCAN is under 0.25 eV, which is too narrow for a finite field."], "structure_from_the_learned_potential": {"cubic_cell_side_angstrom": 14.312, "positions_angstrom": {"Ge": [[11.013, 2.97, 1.045], [3.785, 2.303, 12.365], [10.746, 4.025, 13.102], [7.054, 7.06, 7.643], [3.466, 5.924, 5.444], [0.683, 4.148, 12.439], [3.637, 5.979, 0.424], [10.357, 6.495, 13.068], [13.549, 0.78, 2.757], [11.796, 1.935, 6.508], [12.063, 0.368, 4.654], [2.758, 2.61, 0.253], [2.545, 8.172, 6.016], [4.292, 9.362, 4.73], [1.592, 7.991, 11.834], [3.304, 2.507, 3.839], [10.127, 7.935, 0.849], [2.496, 5.753, 12.575], [8.074, 8.7, 3.79], [11.053, 12.111, 10.509], [7.795, 2.91, 7.678], [6.544, 3.679, 5.575], [3.399, 13.847, 8.575], [8.905, 12.765, 13.252], [13.969, 11.011, 4.418], [5.536, 11.427, 1.622], [4.901, 8.045, 14.097], [13.756, 13.318, 7.859], [0.322, 2.523, 14.225], [9.41, 11.457, 8.723], [2.966, 0.283, 0.839], [9.993, 4.321, 2.946], [1.03, 7.988, 9.376], [12.466, 12.552, 5.855], [9.799, 0.315, 3.642], [10.16, 11.703, 6.308], [13.473, 5.112, 10.798], [1.916, 13.208, 13.338], [10.378, 5.766, 7.087], [11.113, 8.101, 7.566], [1.627, 11.832, 2.985]], "Sb": [[12.647, 13.356, 0.92], [10.076, 0.321, 0.957], [13.436, 3.328, 2.089], [1.779, 0.191, 3.237], [3.081, 9.386, 8.384], [6.329, 12.3, 12.095], [6.037, 0.749, 12.869], [3.644, 2.222, 7.971], [13.448, 9.404, 7.963], [4.735, 3.819, 1.705], [6.781, 5.019, 13.539], [14.234, 8.436, 5.337], [5.544, 5.766, 3.768], [13.992, 6.545, 0.435], [7.443, 13.239, 9.532], [8.049, 6.896, 11.751], [13.853, 8.996, 13.217], [14.013, 0.322, 12.705], [8.17, 12.923, 4.89], [3.663, 9.604, 12.282]], "Te": [[9.183, 8.884, 9.137], [12.1, 6.922, 2.436], [8.129, 11.317, 2.515], [8.149, 2.401, 3.528], [7.331, 8.967, 13.521], [4.433, 4.622, 11.219], [10.541, 9.296, 5.255], [8.352, 5.945, 1.525], [5.019, 8.219, 10.063], [13.784, 1.614, 8.141], [12.143, 7.378, 11.278], [1.913, 7.222, 1.987], [5.371, 12.305, 7.832], [6.065, 2.026, 9.509], [1.557, 2.001, 10.908], [12.183, 4.409, 5.823], [0.665, 5.479, 8.686], [6.59, 9.461, 6.009], [13.676, 12.176, 10.257], [11.896, 3.048, 10.918], [5.542, 14.296, 1.321], [4.965, 1.312, 5.604], [8.434, 2.94, 12.576], [1.744, 12.663, 6.871], [10.07, 0.061, 11.435], [12.313, 10.884, 2.353], [10.577, 10.729, 12.688], [4.15, 11.891, 4.028], [9.567, 0.928, 7.545], [8.41, 6.077, 5.422], [1.678, 4.033, 5.256], [5.341, 8.466, 2.442], [8.978, 4.826, 9.093], [3.112, 12.583, 10.981], [1.755, 10.887, 0.322], [4.874, 5.226, 7.535]]}}, "structure_relaxed_by_dft": {"cubic_cell_side_angstrom": 14.311, "positions_angstrom": {"Ge": [[11.033, 3.023, 1.055], [3.764, 2.227, 12.37], [10.621, 3.965, 13.114], [7.069, 6.981, 7.73], [3.537, 6.001, 5.565], [0.701, 4.018, 12.264], [3.509, 6.192, 0.637], [10.463, 6.454, 13.111], [13.702, 0.982, 2.867], [11.793, 1.954, 6.513], [12.105, 0.422, 4.643], [2.742, 2.55, 0.272], [2.63, 8.296, 6.034], [4.433, 9.431, 4.743], [1.67, 7.937, 11.805], [3.322, 2.624, 3.807], [9.955, 8.051, 0.725], [2.403, 5.72, 12.749], [7.942, 8.688, 3.908], [10.984, 12.253, 10.484], [7.778, 2.823, 7.704], [6.622, 3.581, 5.558], [3.295, 13.836, 8.662], [8.786, 12.811, 13.263], [14.008, 10.841, 4.341], [5.504, 11.291, 1.507], [5.156, 7.52, 13.525], [13.698, 13.312, 7.795], [0.326, 2.502, 14.142], [9.471, 11.493, 8.601], [2.875, 0.217, 0.878], [9.989, 4.363, 2.962], [1.023, 7.934, 9.388], [12.508, 12.521, 5.711], [9.848, 0.365, 3.577], [10.204, 11.674, 6.189], [13.421, 5.027, 10.716], [1.742, 13.093, 13.454], [10.367, 5.783, 7.204], [11.147, 8.116, 7.782], [1.485, 11.912, 2.853]], "Sb": [[12.779, 13.432, 1.194], [10.234, 0.391, 0.917], [13.473, 3.454, 1.99], [1.898, 0.29, 3.42], [2.994, 9.472, 8.407], [6.498, 12.073, 11.793], [5.972, 0.593, 12.652], [3.612, 2.255, 7.896], [13.499, 9.466, 8.047], [4.674, 3.936, 1.682], [6.659, 5.1, 13.527], [14.277, 8.382, 5.481], [5.578, 5.728, 3.84], [13.985, 6.718, 0.431], [7.421, 13.218, 9.306], [8.177, 6.856, 11.79], [13.989, 9.117, 13.155], [13.752, 0.184, 13.011], [8.226, 12.915, 4.78], [3.81, 9.482, 12.265]], "Te": [[9.114, 8.971, 9.211], [12.126, 7.45, 2.455], [8.114, 11.246, 2.486], [8.125, 2.434, 3.445], [7.397, 9.032, 13.502], [4.494, 4.642, 11.418], [10.528, 9.177, 5.377], [8.353, 6.04, 1.588], [5.088, 8.338, 9.934], [13.787, 1.61, 8.115], [12.208, 7.313, 11.275], [1.742, 7.391, 2.178], [5.197, 12.223, 7.822], [6.008, 2.001, 9.526], [1.653, 1.983, 10.798], [12.18, 4.45, 5.909], [0.595, 5.475, 8.601], [6.656, 9.547, 6.17], [13.594, 12.294, 10.229], [11.756, 3.04, 10.887], [5.489, 14.121, 1.107], [5.016, 1.316, 5.58], [8.322, 2.82, 12.582], [1.714, 12.654, 6.88], [9.89, 0.172, 11.382], [12.437, 10.343, 2.195], [10.626, 10.903, 12.686], [4.144, 11.89, 3.836], [9.584, 0.865, 7.491], [8.409, 6.073, 5.494], [1.735, 4.132, 5.239], [5.274, 8.321, 2.53], [8.826, 4.816, 9.132], [3.166, 12.646, 11.195], [1.842, 10.67, 0.336], [4.841, 5.168, 7.674]]}}, "structure_as_vasp_had_left_it": {"cubic_cell_side_angstrom": 14.327, "positions_angstrom": {"Ge": [[11.043, 3.046, 1.115], [3.766, 2.226, 12.4], [10.625, 3.99, 13.185], [7.074, 7.044, 7.74], [3.53, 5.967, 5.549], [0.711, 4.04, 12.295], [3.546, 6.236, 0.61], [10.468, 6.48, 13.124], [13.722, 0.984, 2.882], [11.797, 1.949, 6.526], [12.117, 0.417, 4.655], [2.739, 2.555, 0.292], [2.626, 8.271, 6.007], [4.439, 9.405, 4.729], [1.674, 7.937, 11.778], [3.404, 2.575, 3.822], [9.966, 8.087, 0.721], [2.428, 5.739, 12.748], [7.971, 8.687, 3.912], [10.978, 12.264, 10.504], [7.796, 2.817, 7.737], [6.617, 3.591, 5.602], [3.297, 13.871, 8.665], [8.788, 12.808, 13.308], [14.04, 10.882, 4.364], [5.514, 11.291, 1.511], [5.151, 7.57, 13.455], [13.697, 13.346, 7.825], [0.318, 2.53, 14.18], [9.462, 11.505, 8.618], [2.888, 0.213, 0.895], [9.959, 4.389, 3.009], [1.017, 7.902, 9.365], [12.514, 12.536, 5.738], [9.857, 0.371, 3.581], [10.204, 11.695, 6.204], [13.423, 5.011, 10.743], [1.754, 13.137, 13.447], [10.376, 5.786, 7.193], [11.164, 8.124, 7.772], [1.509, 11.924, 2.848]], "Sb": [[12.8, 13.457, 1.187], [10.249, 0.408, 0.918], [13.495, 3.479, 2.033], [1.9, 0.274, 3.447], [2.984, 9.451, 8.379], [6.494, 12.063, 11.844], [5.975, 0.589, 12.683], [3.631, 2.271, 7.943], [13.521, 9.473, 8.048], [4.701, 3.943, 1.633], [6.663, 5.124, 13.527], [14.282, 8.395, 5.463], [5.581, 5.691, 3.824], [14.018, 6.733, 0.421], [7.409, 13.226, 9.346], [8.193, 6.863, 11.771], [14.015, 9.128, 13.135], [13.77, 0.214, 13.01], [8.228, 12.932, 4.779], [3.774, 9.546, 12.239]], "Te": [[9.134, 8.974, 9.226], [12.147, 7.479, 2.434], [8.134, 11.251, 2.485], [8.115, 2.429, 3.461], [7.409, 9.048, 13.484], [4.503, 4.63, 11.412], [10.547, 9.198, 5.369], [8.353, 6.064, 1.572], [5.1, 8.359, 9.913], [13.783, 1.635, 8.148], [12.223, 7.31, 11.28], [1.763, 7.411, 2.168], [5.179, 12.213, 7.864], [6.031, 2.002, 9.58], [1.643, 1.984, 10.833], [12.161, 4.438, 5.855], [0.532, 5.444, 8.585], [6.663, 9.55, 6.173], [13.592, 12.307, 10.254], [11.763, 3.013, 10.975], [5.503, 14.131, 1.138], [5.055, 1.284, 5.653], [8.321, 2.836, 12.637], [1.698, 12.705, 6.887], [9.865, 0.164, 11.405], [12.49, 10.383, 2.185], [10.654, 10.917, 12.716], [4.163, 11.883, 3.852], [9.586, 0.84, 7.496], [8.404, 6.083, 5.494], [1.757, 4.066, 5.239], [5.304, 8.304, 2.521], [8.871, 4.815, 9.146], [3.148, 12.669, 11.168], [1.863, 10.687, 0.268], [4.861, 5.185, 7.666]]}}, "notes_on_the_results": {"why_null": "Values of youngs_modulus_gpa, bulk_modulus_gpa and shear_modulus_gpa that aren't known to be sound are left out."}, "run_times": ["melt and quench on a learned NEP in LAMMPS, and an anneal on PET-MAD-S 1.6, 6 runs (97 to 103 atoms): 875 to 1,400 s each on 4 vCPUs (AMD EPYC).", "r²SCAN+rVV10 relaxation in our DFT code, 6 runs (97 to 103 atoms): 56 to 183 s each on 8 vCPUs (AMD EPYC).", "r²SCAN optical spectrum and HSE06 levels in our DFT code, 6 runs (97 to 103 atoms): 99 to 287 s each on 16 vCPUs (AMD EPYC, Intel Xeon)."]}